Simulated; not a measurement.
{"formula": "Li4Ga3Si3O12Cl", "space_group": "P-43n", "property": "lattice thermal conductivity", "of": {"temperature_K": 600}, "method": {"name": "the phonons' Boltzmann equation with three-phonon, four-phonon and isotope scattering, and wave-like tunnelling between branches, on forces from r²SCAN", "program": "The DFT code, phono3py 4.13 and FourPhonon 1.3, with our own scripts for the force constants", "known_error": "In our test of r²SCAN near 300 K on 7 crystals with such strongly damped phonons, it was typically a factor of 1.4 from the measured value, and mostly too low."}, "notes": ["The crystal is taken as perfectly ordered, and any mixing of its elements on one kind of site, as in a solid solution, would usually lower the conductivity, and greatly if their masses differ widely.", "The conductivity is a mean over directions, for the perfect lattice as it is at 0 K, whether or not that survives to this temperature.", "The force constants were fitted to the forces in 32 randomly displaced supercells, with Born charges found by perturbation theory with r²SCAN.", "The strongest bonds set the cubic forces' share, which says little of a loosely held atom.", "The carriers' medians are weighted by the heat that each mode carries, and that of the free path needn't be the product of the other two. These medians follow whichever modes still carry the heat, so more scattering can raise them.", "Branches are counted from the lowest at each wavevector.", "The phonons' mesh has 125 wavevectors, and a listed mode's share of the heat is that of all its equivalent wavevectors together. The modes nearest Γ also stand for the longer waves that the mesh misses, so their shares, and those of the lowest frequencies, depend on the mesh.", "Tunnelling between branches is in the conductivity, and is left out of the shares of the heat and of the medians.", "Wavevectors q are in the reciprocal axes of the conventional cell.", "The remaining notes are on the crystal's structure and ground state.", "The gap in r²SCAN is typically 20 to 30% too narrow, by our tests."], "caution": "Some of these results are doubtful; see the notes after them.", "structure": {"cell": {"a": 8.495}, "sites": [["Li", "8e", 0.171, 0.171, 0.171], ["Ga", "6c", 0.25, 0.5, 0], ["Si", "6d", 0.25, 0, 0.5], ["O", "24i", 0.0998, 0.3739, 0.6453], ["Cl", "2a", 0, 0, 0]], "relaxed_in": "r²SCAN", "starting_structure": "a calculated one from the Materials Project"}, "values": {"conductivity_W_per_m_K": 3.7, "isotopically_pure_conductivity_W_per_m_K": 3.7, "conductivity_in_100_nm_grains_W_per_m_K": 2.6, "frequency_below_which_heat_is_carried_in_100_nm_grains_cm-1": {"50%": 60, "90%": 101}, "percent_of_heat_by_the_lowest_three_branches_in_100_nm_grains": 76, "lattice_thermal_diffusivity_mm2_per_s": 1.3, "isochoric_heat_capacity_MJ_per_m3_K": 2.76, "heat_carriers": {"median_free_path_nm": 36, "median_speed_km_per_s": 2.9, "median_lifetime_ps": 12, "percent_of_heat_capacity_that_carries_half_the_heat": 0.57}, "frequency_below_which_heat_is_carried_cm-1": {"50%": 50, "90%": 90}, "percent_of_heat_by_frequency_cm-1": {"0 to 40": 28, "40 to 60": 30, "60 to 80": 28, "80 to 100": 7, "100 to 120": 1, "120 to 140": 1, "over 140": 5}, "percent_of_heat_by_branch": {"1": 34, "2": 34, "3": 15, "4": 5, "5": 3, "6": 2, "7 to 138": 7}, "modes_that_carry_the_most_heat": [{"branch": 2, "at": "q = (1/5, 0, 0)", "equivalent_wavevectors": 6, "frequency_cm-1": 27, "speed_km_per_s": 3.5, "lifetime_ps": 47, "percent_of_heat": 11.0}, {"branch": 1, "at": "q = (1/5, 0, 0)", "equivalent_wavevectors": 6, "frequency_cm-1": 27, "speed_km_per_s": 3.5, "lifetime_ps": 47, "percent_of_heat": 11.0}, {"branch": 2, "at": "q = (1/5, 1/5, 0)", "equivalent_wavevectors": 12, "frequency_cm-1": 40, "speed_km_per_s": 3.4, "lifetime_ps": 20, "percent_of_heat": 7.3}, {"branch": 1, "at": "q = (2/5, 1/5, 0)", "equivalent_wavevectors": 24, "frequency_cm-1": 51, "speed_km_per_s": 3.1, "lifetime_ps": 12, "percent_of_heat": 5.9}, {"branch": 1, "at": "q = (1/5, 1/5, 0)", "equivalent_wavevectors": 12, "frequency_cm-1": 30, "speed_km_per_s": 2.6, "lifetime_ps": 26, "percent_of_heat": 5.8}, {"branch": 2, "at": "q = (2/5, 1/5, 1/5)", "equivalent_wavevectors": 24, "frequency_cm-1": 61, "speed_km_per_s": 2.9, "lifetime_ps": 12, "percent_of_heat": 5.1}, {"branch": 3, "at": "q = (1/5, 1/5, 0)", "equivalent_wavevectors": 12, "frequency_cm-1": 64, "speed_km_per_s": 5.4, "lifetime_ps": 4.8, "percent_of_heat": 4.7}, {"branch": 2, "at": "q = (2/5, 1/5, 0)", "equivalent_wavevectors": 24, "frequency_cm-1": 60, "speed_km_per_s": 2.8, "lifetime_ps": 11, "percent_of_heat": 4.4}], "heat_capacity_weighted_anharmonic_linewidth_percent_of_frequency": 4.2, "cubic_forces_at_classical_thermal_displacements_percent_of_harmonic": 21, "four_phonon_percent_of_heat_carrying_phonons_scattering": 12, "tunnelling_percent_of_conductivity": 16}, "ground_state": {"method": "r²SCAN", "program": "dft", "energy_above_hull_meV_per_atom": 5, "magnetic_order": "none"}, "notes_on_the_results": {"notes": ["The conductivity would be 12% higher without four-phonon scattering, and unchanged in the relaxation-time approximation.", "Our own correction for the longest sound waves, which phono3py's mesh samples poorly, gives 16% of the conductivity.", "The grains' walls are taken to scatter every phonon. The conductivity in grains includes 0.61 W/(m K) of tunnelling, which was calculated again with the walls' scattering added to the modes' widths.", "Tunnelling isn't calculated again for the mean values without four-phonon scattering and with one isotope of each element, but is held at 0.61 W/(m K).", "By the fitted force constants, the lowest optical mode at Γ is 99 cm⁻¹, with 45% of its kinetic energy on Ga, 35% on O and 11% on Si; and the lowest mode of the waves that double the cell, at M, is 63 cm⁻¹, with 46% of its kinetic energy on Ga, 35% on O and 16% on Si. A mode can be low because its atoms are heavy, so these shares needn't show which atom is held most loosely.", "At 600 K its phonons are strongly damped. Heat then also shifts their frequencies, which is left out, and can change the value by a third or more.", "A separate calculation of its harmonic spectrum, by frozen waves, found no imaginary mode at its own wavevectors."]}, "run_times": {"this_property": ["Drawing of randomly displaced supercells: 3 s on 4 vCPUs (AMD EPYC).", "r²SCAN single point, 36 runs: from 8 s (138 atoms, 1 k-point) to 41 s (230 atoms, 4 k-points) on 16 vCPUs, summing to 11 min.", "r²SCAN DFPT permittivity and Born charges with their ground state (46 atoms, 3×3×3 k-mesh, further k-points of its own for the field's response): 23 s on 16 vCPUs (AMD EPYC).", "phono3py and FourPhonon, phonon Boltzmann transport with three-phonon scattering and randomly sampled four-phonon processes, after a fit of force constants to given forces (46 atoms, 125 three-phonon q-points): 2.7 min on 16 vCPUs (AMD EPYC).", "Together these used 3.7 vCPU-hours."]}}